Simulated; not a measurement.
{"material": "amorphous Ge₄₃Te₅₇", "nominal_atomic_percent": {"Ge": 43.0, "Te": 57.0}, "how_its_cells_were_made": "A learned potential (a NEP) cooled 6 melts of about 100 atoms (starting temperature 1200 K) at 0.7 to 6.3 K/ps, under 0.3 GPa, and another, PET-MAD, annealed them. VASP, in r²SCAN+rVV10 without spin, then relaxed each glass's atoms and volume at 0 K. The melts were cooled under a load, which was chosen to bring six trial glasses near their measured densities. So fast a quench leaves more disorder than a real glass has, and the composition may really crystallise or unmix.", "cells": 4, "density": {"method": "The volume that VASP's r²SCAN+rVV10 gave after the learned potential's quench.", "known_error": "It was about 4% under the measured density in 32 chalcogenide glasses and films.", "g_per_cm3": 5.48}, "thermal_conductivity": {"method": "Calculated by the harmonic theory of Allen and Feldman, in r²SCAN+rVV10 without spin, by our plane-wave PAW DFT code. That relaxed each cell's atoms again at its volume, to 0.003 eV/Å, and found its force constants by perturbation theory, at 300 eV and Γ. They were interpolated to 4×4×4 wavevectors. The long-ranged forces of the Born charges are left out in every cell, where the filled and empty levels at that k-point, which may be a defect's, lie within 0.5 eV, and the levels there are smeared by 0.05 eV. A mode's diffusivity sums its couplings to the others by the heat flux, and we gave that sum's delta function a Gaussian's standard deviation of 0.3 to 0.31 meV, which is four spacings of the lower half of the modes. The modes have Bose–Einstein statistics, and the structure is frozen at every temperature. Anharmonicity, the long free paths of sound waves, any electrons' heat and a film's interfaces are left out.", "known_error": "It usually reads low, and it failed its check on changes. For about 35 chalcogenide glasses and films at room temperature, it gave a median of about 0.75 of the measured value, and 0.6 to 1.15 for eight in ten. Most bulk selenides read about 0.7, as did Ge₂Sb₂Te₅, the best-measured film, while one laboratory's films and two Te-rich glasses mostly read high. It followed the changes among bulk Ge–Ga–Se glasses, but among like tellurides it did worse than assuming none. Other temperatures are unchecked, and many such glasses soften or crystallise below 600 K.", "numerical_tests": "In tests on about ten chalcogenide cells, another k-point moved the value at 300 K by up to 4%, and the recommended 500 eV by about 1% at most. Leaving out the Born charges' forces lowered it by 2 to 6%. VASP's force constants, with our own sum, gave 7% more in one cell. Twice the atoms moved GeSe₂'s by −1 ± 3%.", "at_300_k_w_per_m_k": 0.153, "its_standard_error_over_the_cells": 0.001, "by_cell_at_300_k_w_per_m_k": {"1": 0.154, "2": 0.15, "3": 0.156, "4": 0.151}, "thermal_diffusivity_at_300_k_mm2_per_s": 0.12, "by_temperature_w_per_m_k": {"100 K": 0.143, "150 K": 0.149, "200 K": 0.151, "250 K": 0.152, "300 K": 0.153, "400 K": 0.153, "500 K": 0.154, "600 K": 0.154}}, "minimum_thermal_conductivity": {"method": "Cahill and Pohl's formula, for comparison, with the speeds of sound from Voigt's averages of VASP's r²SCAN+rVV10 elastic constants. For those a learned potential proposed how the ions follow a strain.", "known_error": "It reads high. For about 35 chalcogenides, the value at 300 K was a median 1.3 times the measured one, and 1.1 to 2.1 for eight in ten. Such cells' Young's moduli average about 14% under the measured ones, so the speeds are probably a little low.", "longitudinal_and_transverse_speeds_km_per_s": [2.49, 1.38], "at_300_k_w_per_m_k": 0.29, "at_high_temperature_w_per_m_k": 0.29}, "thermodynamics": {"method": "Our harmonic sums over the same r²SCAN+rVV10 modes of our DFT code, at constant volume.", "known_error": "They weren't checked against measurements. They leave out anharmonicity, expansion, the glass transition and the configurational entropy.", "heat_capacity_j_per_g_k": {"100 K": 0.189, "150 K": 0.214, "200 K": 0.224, "250 K": 0.23, "300 K": 0.233, "400 K": 0.236, "500 K": 0.237, "600 K": 0.238}, "vibrational_entropy_at_300_k_j_per_k_and_mole_of_atoms": 46.1, "zero_point_energy_mev_per_atom": 20.6}, "vibrations": {"method": "Our sums over the same harmonic r²SCAN+rVV10 modes and Allen–Feldman diffusivities of our DFT code, with the cells pooled. A participation ratio is 1 where all atoms share a mode's energy equally.", "known_error": "They weren't checked against measurements. In four cells of various glasses, VASP's wavenumbers agreed within about 5 cm⁻¹ (root mean square). So small a cell describes the lowest band poorly, and overstates a localised mode's participation ratio.", "columns": ["per cent of the modes", "their mean diffusivity in mm²/s", "per cent of the conductivity at 300 K", "their mean participation ratio at Γ"], "by_wavenumber_per_cm": {"0 to 20": [2.2, 0.535, 10.2, 0.32], "20 to 40": [10.2, 0.296, 26.0, 0.46], "40 to 60": [15.0, 0.206, 26.4, 0.48], "60 to 80": [15.2, 0.145, 18.8, 0.46], "80 to 100": [9.9, 0.093, 7.8, 0.37], "100 to 120": [6.1, 0.046, 2.3, 0.22], "120 to 140": [7.0, 0.036, 2.1, 0.2], "140 to 160": [7.8, 0.034, 2.2, 0.18], "160 to 180": [8.0, 0.029, 1.9, 0.15], "180 to 200": [6.4, 0.021, 1.1, 0.12], "200 to 220": [5.9, 0.015, 0.7, 0.09], "220 to 240": [4.1, 0.011, 0.3, 0.06], "240 to 260": [1.8, 0.003, 0.0, 0.04], "260 to 280": [0.2, 0.001, 0.0, 0.03]}}, "notes_on_the_results": {"remarks": ["3 of the 6 melts showed Bragg peaks at first, and ended amorphous only when cooled again, faster.", "2 of the 6 melts ended with crystallites or stacked layers, and are left out."]}, "run_times": ["r²SCAN+rVV10 relaxation, perturbation theory and Allen–Feldman sums in our DFT code, 4 runs (100 atoms): 893 to 1,053 s each on 16 vCPUs (AMD EPYC)."]}